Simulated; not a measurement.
{"film": "amorphous In–Ga–Zn oxide (In:Ga:Zn = 1:4:1)", "atoms_in_a_cell": {"In": 12, "Ga": 48, "Zn": 12, "O": 102}, "method": "Plane-wave PAW calculations in our DFT code, on periodic amorphous cells of about 72 metal atoms, which a learned potential quenched and r²SCAN relaxed. The other methods are single points there, and the nuclei are at rest. DD-PBE0 has 1/ε∞ of exact exchange, and HISS is a double range-separated hybrid. DD-RSH-CAM has Thomas and Fermi's range here, counting the d shells, which isn't fitted to ε(q) as the published method's is. In the gaps that share is 0.294 and that range 1.29 Å⁻¹, while for ε∞ DD-PBE0's share is 1.11 over r²SCAN's ε∞ of the cell. The structures are from the one k-point (¼, ¼, ¼), and the levels and masses from a 2×2×2 mesh that includes Γ. Permittivities are by perturbation theory, with the field on a shifted 2×2×2 mesh. The middle of the smooth cutoff is at 540 eV, or 510 in the hybrids and 570 in TASK, and the ageing's trials were at 330.", "film's_making": "The film is modelled by 8 cubic, periodic and stoichiometric cells of 174 atoms, with no surface and no hydrogen of their own. A learned potential cooled each from a melt, at 10 K/ps from 1,900 to 700 K, at no pressure. r²SCAN relaxed the cells to zero pressure, though a cube keeps a shear stress of about 1 GPa, and aged them: it put a vacancy (neutral, and +2) or a proton at each O, or a hydride beside each metal atom, relaxed, undid that and relaxed again, and kept any form that was over 0.04 eV lower with no O–O or metal–metal bond. A wider search can still find lower ones. A sputtered or ALD film isn't made so, and its structure may differ.", "definitions": "The gap is from the highest filled level to the lowest empty one. The former is a localised tail state, so it isn't a Tauc gap. An edge's zero is the electrostatic potential within 0.5 Å of the O nuclei, less the free atom's, as a mean. It depends on the PAW datasets, so only changes between films in one method mean anything. Those aren't band offsets, since the zero moves with O's neighbours, as a core level does. The mass is the mean of three at the conduction band's minimum, with no carriers. The ions' part is harmonic and at fixed strain, and one soft mode can raise it greatly, so a film's is its cells' median. A metal atom is bonded to each O within 2.65 Å for In, 2.4 for Ga and 2.5 for Zn. The number of atoms that a state is spread over is the inverse of the sum of their shares' squares. Bragg strength is the mean of the three largest |⟨exp(ik·r)⟩|², and crystal-like atoms are counted by Steinhardt's q₆, each for the more ordered of the cations and the anions. A cell that passed 0.35 or 25% was dropped.", "known_errors": "In one cell of InGaZnO₄, Γ alone gave gaps within 0.05 eV (1.1%) of this mesh's in r²SCAN, TASK, HSE06, PBE0, DD-RSH-CAM and G₀W₀, and finer meshes raised r²SCAN's ε∞ by 0.4%. G₀W₀'s gap there, at Γ, was 21% wider from HSE06 than from r²SCAN. Before any ageing, eight cells of InGaZnO₄ that were three times as large had mean gaps at Γ 11 ± 4% narrower in r²SCAN and 7 ± 2% in HSE06 than eight of this size (with standard errors). So the gap isn't converged in size, probably since a larger cell holds a deeper tail state. In r²SCAN those cells were 1.3 ± 0.8% denser, and their mean bonds 0.1 to 0.2% longer. For ten cells drawn at random across the films, r²SCAN in VASP (at 600 eV, with its own PAW datasets) gave gaps at Γ 1.2 to 2.7% narrower than our DFT code's, and pressures of 0.8 to 1.1 GPa, which our DFT code's stiffnesses turn into 0.8 to 1.2% more volume. With harder datasets, at 750 eV and Γ alone, one of them had −0.6 GPa.", "lab_check": "Against measured films, r²SCAN's densities of InGaZnO₄, In₂O₃ and Ga₂O₃ were 2.3% off and the peaks of six bond lengths 0.9% (root mean squares), within our bars of 5 and 2%. Ten measured gaps, of eight compositions from In:Ga:Zn 1:0:1 to Ga₂O₃, were compared with the nearest of ours. On average HSE06's were 21% too narrow, which misses our bar of 15%, r²SCAN's 56%, TASK's 25% and those of G₀W₀ on r²SCAN 6%, while HISS's were 8% too wide, DD-PBE0's 9% and DD-RSH-CAM's 34%. A measured gap is an extrapolated onset, which leaves out the tail states that set these. HSE06's changes with composition were off by 18% of the measured changes (0.14 eV), within our bar of 50%. With no bar set, for InGaZnO₄ and Ga₂O₃ the root of DD-PBE0's ε∞ was 3 to 5% under the refractive index at 620 to 980 nm, and that ε∞ with the ions' part was 1 and 10% over the static permittivity. The masses and edges weren't checked.", "cell": 3, "structure_in_r²SCAN": {"cube's_side_Å": 12.9534, "positions_Å": ["In 5.208 11.909 6.384", "In 10.058 10.101 11.919", "In 7.889 1.780 8.043", "In 9.224 5.421 2.577", "In 11.660 8.683 7.521", "In 7.210 1.792 1.625", "In 7.214 6.881 7.342", "In 1.856 2.120 2.437", "In 12.392 4.644 1.985", "In 10.000 5.595 7.894", "In 2.880 11.923 1.928", "In 0.097 9.439 3.769", "Ga 0.275 10.106 0.375", "Ga 10.930 2.004 2.463", "Ga 5.035 2.058 6.925", "Ga 0.581 5.296 11.768", "Ga 5.517 0.087 9.193", "Ga 5.491 9.223 11.763", "Ga 10.043 8.515 4.371", "Ga 10.681 0.299 11.687", "Ga 2.915 12.600 11.363", "Ga 6.132 9.878 8.867", "Ga 8.239 7.365 12.937", "Ga 1.852 6.378 3.806", "Ga 7.526 9.938 6.052", "Ga 7.157 7.636 3.852", "Ga 3.292 10.711 9.096", "Ga 5.854 3.950 12.865", "Ga 10.297 3.169 10.071", "Ga 5.467 12.188 12.464", "Ga 2.390 3.300 8.282", "Ga 7.488 4.670 9.916", "Ga 0.208 7.864 9.878", "Ga 9.993 11.405 6.089", "Ga 12.925 11.237 10.221", "Ga 2.457 7.872 12.112", "Ga 7.578 1.478 11.560", "Ga 12.281 3.708 7.519", "Ga 8.838 7.989 9.726", "Ga 8.548 11.363 9.086", "Ga 11.828 6.069 5.097", "Ga 8.027 3.820 5.701", "Ga 4.915 1.426 3.877", "Ga 2.721 2.899 12.090", "Ga 7.672 12.296 3.912", "Ga 3.201 3.796 5.041", "Ga 0.680 0.779 7.769", "Ga 12.921 12.410 2.954", "Ga 4.487 5.437 8.465", "Ga 0.103 11.271 6.098", "Ga 4.626 6.715 5.353", "Ga 5.359 6.476 11.554", "Ga 2.877 9.568 6.041", "Ga 10.783 6.057 12.000", "Ga 10.139 1.263 5.597", "Ga 1.297 6.178 7.138", "Ga 2.878 5.368 1.096", "Ga 10.958 0.146 8.764", "Ga 9.686 12.458 1.640", "Ga 4.960 2.960 9.898", "Zn 0.107 2.111 4.838", "Zn 2.845 8.615 1.998", "Zn 7.347 9.995 1.477", "Zn 6.097 4.387 3.386", "Zn 5.478 6.730 1.706", "Zn 2.566 12.835 5.099", "Zn 0.245 2.076 10.557", "Zn 9.536 3.284 12.918", "Zn 3.338 7.857 9.040", "Zn 10.580 8.292 1.349", "Zn 4.960 9.850 3.917", "Zn 0.450 0.357 12.861", "O 11.380 0.082 2.160", "O 8.828 9.109 0.530", "O 1.518 8.085 3.317", "O 8.626 3.341 9.285", "O 5.871 6.288 3.958", "O 6.669 5.074 11.505", "O 0.166 7.303 8.084", "O 3.585 11.117 5.245", "O 9.428 1.658 11.510", "O 10.989 11.905 10.438", "O 3.769 10.219 2.465", "O 9.194 2.536 6.484", "O 12.761 12.489 8.809", "O 11.279 4.338 8.940", "O 4.579 2.923 11.729", "O 1.041 0.524 4.070", "O 4.696 12.716 10.852", "O 11.270 5.637 3.427", "O 7.245 8.149 5.650", "O 1.043 9.673 5.727", "O 1.944 8.091 10.391", "O 2.042 6.117 12.531", "O 11.653 9.242 12.946", "O 4.704 9.669 10.064", "O 4.700 5.433 0.126", "O 3.596 0.785 2.806", "O 10.249 3.697 1.706", "O 3.521 3.269 6.770", "O 10.032 4.419 11.441", "O 9.118 12.762 4.945", "O 5.892 3.386 1.713", "O 1.024 4.431 7.694", "O 4.262 7.993 12.348", "O 12.405 6.527 10.888", "O 12.435 9.532 9.611", "O 0.711 6.238 5.349", "O 4.750 6.715 9.815", "O 1.709 3.121 4.294", "O 2.018 1.190 11.736", "O 11.430 1.815 9.491", "O 12.274 11.360 4.415", "O 3.234 5.625 4.814", "O 11.153 2.032 4.314", "O 10.118 7.654 8.373", "O 4.426 1.694 8.676", "O 6.358 0.438 7.450", "O 1.365 12.485 6.632", "O 9.211 10.007 5.008", "O 9.086 9.889 10.136", "O 1.271 0.252 1.559", "O 11.213 8.891 3.015", "O 7.541 2.945 12.729", "O 6.554 11.141 4.821", "O 11.526 10.573 6.868", "O 4.053 8.443 5.134", "O 5.401 6.049 6.891", "O 3.669 12.038 0.035", "O 6.633 1.572 10.012", "O 11.366 4.878 6.392", "O 2.916 9.408 7.888", "O 6.362 8.918 2.799", "O 12.720 2.620 2.186", "O 7.341 6.404 1.371", "O 4.364 0.820 5.581", "O 2.991 6.465 7.685", "O 7.270 8.445 8.771", "O 0.617 10.771 2.116", "O 10.844 0.055 6.825", "O 6.582 0.795 3.388", "O 8.275 11.529 2.348", "O 8.921 7.293 3.563", "O 9.898 12.000 12.845", "O 6.168 10.531 12.821", "O 12.199 5.210 0.045", "O 8.470 5.434 6.473", "O 9.924 6.520 0.763", "O 0.258 11.482 12.094", "O 3.464 4.166 9.449", "O 3.614 6.793 2.108", "O 8.265 6.121 9.139", "O 12.080 1.392 12.083", "O 2.048 11.424 10.215", "O 1.230 3.681 11.233", "O 9.198 1.287 1.862", "O 5.965 4.226 8.970", "O 6.782 0.424 12.911", "O 2.659 3.448 0.905", "O 7.997 4.125 3.864", "O 1.490 1.871 8.964", "O 4.238 11.977 8.255", "O 9.500 7.387 11.383", "O 6.619 2.928 6.546", "O 5.916 10.056 7.079", "O 12.707 2.084 6.771", "O 4.739 3.222 4.191", "O 6.745 7.827 11.784", "O 9.086 0.177 8.959", "O 1.746 9.015 0.361", "O 8.655 10.838 7.310", "O 11.191 7.747 5.612", "O 1.398 5.319 2.377", "O 6.779 11.480 9.575"], "greatest_shear_stress_from_being_held_cubic_GPa": 1.1}, "network_in_r²SCAN": {"percent_of_atoms_by_their_number_of_bonds": {"In": {"5": 67, "6": 33}, "Ga": {"4": 65, "5": 33, "6": 2}, "Zn": {"4": 75, "5": 25}, "O": {"3": 81, "4": 19}}, "bonds'_quartiles_Å": {"In–O": [2.09, 2.14, 2.2], "Ga–O": [1.842, 1.87, 1.913], "Zn–O": [1.961, 1.979, 2.049]}, "percent_of_linked_polyhedra_that_share": {"a corner": 85, "an edge": 15, "a face": 0}, "radius_of_a_cell's_widest_void_to_the_nuclei_Å": 2.6, "Bragg_strength": 0.15, "percent_of_crystal-like_atoms": 1, "mean_Bader_charges_e": {"In": 1.96, "Ga": 1.96, "Zn": 1.33, "O": -1.31}}, "edge_states_in_HSE06": {"highest_filled": {"atoms_that_it_is_spread_over": 13, "percent_on": {"In": 1, "Ga": 2, "Zn": 13, "O": 84}}, "lowest_empty": {"atoms_that_it_is_spread_over": 152, "percent_on": {"In": 13, "Ga": 27, "Zn": 8, "O": 52}}}, "warnings_on_these_values": ["permittivities: soft_polar_mode"], "values": {"gap, in eV": {"r²SCAN": 1.98, "TASK": 3.06, "HSE06": 3.14, "HISS": 4.07, "DD-PBE0": 4.28, "DD-RSH-CAM": 5.07, "G₀W₀ on r²SCAN": 3.78}, "valence edge against a reference at the O atoms, in eV": {"r²SCAN": -10.29, "TASK": -10.78, "HSE06": -11.11, "HISS": -12.11, "DD-PBE0": -11.84, "DD-RSH-CAM": -12.64}, "conduction edge against a reference at the O atoms, in eV": {"r²SCAN": -8.31, "TASK": -7.72, "HSE06": -7.97, "HISS": -8.04, "DD-PBE0": -7.56, "DD-RSH-CAM": -7.57}, "electron's effective mass, in m₀": {"r²SCAN": 0.265, "TASK": 0.319, "HSE06": 0.285}, "optical permittivity ε∞": {"r²SCAN": 3.7, "DD-PBE0": 3.35}, "ions' part of the static permittivity": {"r²SCAN": 7.5}, "density, in g/cm³": {"r²SCAN": 5.46}, "mean In–O bond, in Å": {"r²SCAN": 2.164}, "mean Ga–O bond, in Å": {"r²SCAN": 1.89}, "mean Zn–O bond, in Å": {"r²SCAN": 2.022}, "mean number of bonds of In": {"r²SCAN": 5.33}, "mean number of bonds of Ga": {"r²SCAN": 4.38}, "mean number of bonds of Zn": {"r²SCAN": 4.25}, "mean number of bonds of O": {"r²SCAN": 3.19}}, "ageing_in_r²SCAN": {"trials": 378, "of_which_lowered_the_cell": 0, "lower_forms_taken": 0, "each_cell's_fall_in_energy_eV": [0.0], "like_trials_afterwards_at_random_sites": 24, "falls_of_over_0.04_eV_in_those": []}, "note_on_the_runs": "A run of the ageing, or of its test, holds dozens to hundreds of relaxations, of which only the longest gives the steps and atoms below. A figure in a warning there is one run's.", "run_times": ["anneals by molecular dynamics, and relaxations with a learned potential, and not DFT, 7 runs (174 atoms): 115 to 1,141 s each on one shared H100.", "r²SCAN relaxation of the atoms and the volume, in our DFT code (174 atoms): 46 s on 16 vCPUs (AMD EPYC).", "r²SCAN relaxations that age the cell, in our DFT code (173 atoms): 1,198 s on one H200.", "permittivities by perturbation theory, in r²SCAN and then DD-PBE0, in our DFT code (174 atoms): 181 s on one H200.", "single points in r²SCAN, TASK, HSE06, HISS, DD-PBE0, DD-RSH-CAM, with the search for lower states, in our DFT code (174 atoms): 195 s on one H200.", "G₀W₀ on r²SCAN, in our DFT code (174 atoms): 35 s on one H200.", "effective masses by perturbation theory, in r²SCAN, TASK and HSE06, in our DFT code (174 atoms): 26 s on one H200.", "r²SCAN relaxations that test the cell's ageing, in our DFT code (173 atoms): 96 s on one H200."]}